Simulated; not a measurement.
{"title": "Co-reactant's ligand exchange, on amorphous InGaZnO₄ with 6.9 OH per nm²: first SiMe₂(NMe₂)₂ binds at O–H and loses NMe₂ as HNMe₂; and in this step H₂O replaces the grafted group's NMe₂ with OH, releasing HNMe₂", "sort": "co-reactant's ligand exchange", "process": "Steps of this sort occur in a co-reactant's half-cycle of atomic layer deposition. These molecules and this surface are one of many combinations that were calculated for comparison, and need not be a working process.", "equation": "O–SiMe₂(NMe₂)* + H₂O → O–SiMe₂(OH)* + HNMe₂", "notation": "A star marks what is bound to the surface. The atoms before a grafted atom count the surface's hydrogens that its ligands have taken, and it may be bonded to more. Me is methyl and NMe₂ is dimethylamido.", "surface": "amorphous InGaZnO₄ with 6.9 OH per nm², carrying the product of O–H* + SiMe₂(NMe₂)₂ → O–SiMe₂(NMe₂)* + HNMe₂. Its Si atom is bonded to one O of the face's own", "molecules": ["SiMe₂(NMe₂)₂, bis(dimethylamino)dimethylsilane", "H₂O, water", "HNMe₂, dimethylamine"], "series": [{"series": "on several surfaces: first SiMe₂(NMe₂)₂ binds at X–H and loses NMe₂ as HNMe₂; and in this step H₂O replaces the grafted group's NMe₂ with OH, releasing HNMe₂", "what_changes": "the surface", "here": "amorphous InGaZnO₄ with 6.9 OH per nm²"}, {"series": "on amorphous InGaZnO₄ with 6.9 OH per nm²: first a precursor of Si binds at O–H and loses NMe₂ as HNMe₂; and in this step H₂O replaces the grafted group's NMe₂ with OH, releasing HNMe₂", "what_changes": "the rest of the precursor", "here": "SiMe₂(NMe₂)₂"}], "method": {"slab": "The slab was cut from a glass that the learned potential PET-MAD-S 1.6 quenched from the melt, and that r²SCAN+rVV10 relaxed to zero stress. Its lower part is held, and carries three split water molecules. That potential placed the water, and annealed the slab, and r²SCAN+rVV10 then chose among several forms. This is one patch of 1.2 nm² of one glass, whose sites differ from each other and from other patches'. For this record DFT relaxed all but the 49 held atoms of the slab's 122 (Ga₁₂In₁₂Zn₁₂SiC₄H₂₅NO₅₅), in a periodic cell of 10.83 by 10.76 Å at 88° (1.16 nm²) that is 27.5 Å high. Any DFT that went into making the slab beforehand, as for its lattice constants, was done in our DFT code, another plane-wave PAW code.", "dft": "Plane-wave PAW DFT in VASP 6.6.1, with a cutoff of 500 eV, the Γ point alone, Gaussian smearing of 0.01 eV and a dipole correction. Each gas is one molecule in a box, at the same cutoff. The PAW datasets are VASP's C_GW_new, Ga_d, H_GW, In_d, N_GW_new, O_GW_new, Si and Zn_GW, whose projectors are applied in real space on slabs. Structures were converged on r²SCAN+rVV10's own forces, to 0.03 eV/Å unless a doubt says otherwise, by our optimiser, in which a learned potential only chooses the next point. Each energy is then a single point from a fresh start, with its total moment held at a whole number. Where a closed shell on a slab had orbitals that polarise easily, or a narrow gap, a start with opposed moments was tried too, and a triplet if that won, if the gap was narrow or, in r²SCAN+rVV10, if one atom had filled and empty levels close together. A molecule with a small gap was tried at other total moments. Other methods began from r²SCAN+rVV10's moments, and on a slab kept an open shell's total. The lowest state is given, and that search can miss a lower one. The values in HSE06-D3(BJ), rev-vdW-DF2 and RPBE are such single points on r²SCAN+rVV10's structures, and not those methods' own minima or saddles. RPBE has no dispersion term, so can put a state that dispersion binds, as it does a large adsorbed molecule, far too high. Short launches in RPBE start each run, seed its spins, and print the charges of r²SCAN+rVV10's orbitals, which they then hold still. Their energies and forces, of which VASP can warn, aren't used.", "search": "Paths were searched with the potential PET-MAD (PET-MAD-S 1.6, learned from r²SCAN without spin), with D3(BJ) added. From 3 choices of reacting atoms it relaxed 244 poses with the bonds half made, tried to climb from 33 of them to saddles, and drove the bonds from 20 other starts, and found 32 paths, repeats included. The choices were of these sorts: at the grafted Si, with the molecule's hydrogen going straight to the NMe₂; at the grafted Si, with the molecule's proton passed on by an OH bonded to one Ga and one In. A second learned potential made 171 further searches for saddles and relaxed 200 poses of the adsorbed gas. The path that is given began as the second potential's proposal. 7 of the lowest paths were then tried in DFT. The record gives one that runs downhill from the gas if there is one, and otherwise the lowest, preferring those without side reactions. Each saddle has a negative curvature in DFT, and was followed down on both sides. A lower path, or another reaction altogether, may exist. Any barrier between the gas and the path's start wasn't searched for in DFT.", "zero_point_terms": "They are harmonic, from the vibrations of 14 atoms at and around the reacting bonds, with all the others held. Each is for r²SCAN+rVV10's own states, and needn't suit a method whose value is between others. None is given for a value whose free molecule isn't wholly among those atoms. DFT's are from central differences of 0.03 Å, which soften the turning of an X–H, so that a free H₂'s or HF's reads up to about 200i cm⁻¹. "}, "known_errors": ["This sort of step missed our check against measurements. Against 4 measured apparent activation energies, of silanes with silica's OH and of water with Al–CH₃, with zero-point terms added, r²SCAN+rVV10 was off by 0.27 eV on average (31% of their mean size), and too low in 2. On the same structures the error was 0.26 eV (30%) in HSE06-D3(BJ), 0.28 eV (33%) in rev-vdW-DF2, 0.48 eV (56%) in RPBE. Of 5 differences over 0.3 eV between those cases, r²SCAN+rVV10 had the right sign in 3, and was off by 0.45 eV (55%) on average. One reference was measured in supercritical CO₂, and one is our slope through two measured rates. No barrier of a metal precursor, or on a nitride, was checked. As a rough test of energies, one molecule's ligand exchanges in r²SCAN+rVV10 released this share of a whole cycle's measured heat, which includes the film's condensation: 72% for Al₂O₃. These checks, and any counts of repeated searches, are from calculations in our DFT code, another code. On our DFT code's structures for 81 cases, VASP's barriers and energies differed from that code's by a mean 0.016 eV in r²SCAN+rVV10 (1.4% of their mean size), by 0.009 eV or less in HSE06-D3(BJ) and RPBE (under 1%), and by 0.031 eV in rev-vdW-DF2 (3%). In the 38 quickest of 64 cases that were repeated whole, r²SCAN+rVV10's values differed by a median 0.013 eV (1%). But three of those searches ended with another path or site, and had values up to fourfold, or 1.5 eV, apart.", "In 97 random steps of this kind, searched with one potential, a second search with twice the tries found a path more than 0.1 eV lower, or one with no barrier, in 16, where barriers averaged 0.9 eV. Three slower ones hadn't ended, and neither search can find a mechanism that wasn't among its routes.", "In our DFT code, a finer k-mesh moved barriers and reaction energies by under 0.01 eV on average (under 1%), and by 0.17 eV at most.", "Energies are electronic ones, extrapolated to no smearing, with no zero-point, thermal or entropy terms and no spin–orbit coupling. They hold for this slab and coverage, and the slab's size wasn't varied for this case."], "doubts": ["Some of these results are doubtful; see the notes after them."], "reacting_bonds": {"site_and_mechanism": "at the grafted Si, with the molecule's proton passed on by an OH bonded to one Ga and one In", "bonds_to_form": ["Si105–O123", "H124–O76", "H104–N115"], "bonds_to_break": ["O123–H124", "O76–H104"], "bonds_free_to_break_or_stay": ["Si105–N115"]}, "outcome": "Two saddles were found on the path.", "values": [{"quantity": "barrier", "definition": "The energy of saddle 2 less that of intermediate 1. It's the path's largest rise from a minimum to a later saddle. In RPBE, another of the path's saddles or minima gives a larger value, which is the one given.", "eV": {"r²SCAN+rVV10": 0.96, "HSE06-D3(BJ)": 1.04, "rev-vdW-DF2": 0.98, "RPBE": 1.11}, "agreement": "The slab's 3 methods with dispersion span 0.08 eV, or 8% of r²SCAN+rVV10's value.", "zero_point_term_to_add_eV": {"r²SCAN+rVV10": -0.06}}, {"quantity": "saddle's energy from the gas", "definition": "The energy of saddle 2 less that of the reactants apart. It's negative where the saddle lies below the gas's level.", "eV": {"r²SCAN+rVV10": 0.11, "HSE06-D3(BJ)": 0.35, "rev-vdW-DF2": 0.2, "RPBE": 0.88}, "agreement": "The slab's 3 methods with dispersion agree on the sign, and span 0.24 eV, or 218% of r²SCAN+rVV10's value. RPBE, without dispersion, has the same sign as r²SCAN+rVV10.", "zero_point_term_to_add_eV": {"r²SCAN+rVV10": 0.09}}, {"quantity": "reverse barrier", "definition": "The energy of saddle 1 less that of intermediate 1. It's the largest such rise on the way back from the path's end.", "eV": {"r²SCAN+rVV10": 0.17, "HSE06-D3(BJ)": 0.17, "rev-vdW-DF2": 0.18, "RPBE": 0.24}, "agreement": "The slab's 3 methods with dispersion span 0.01 eV, or 6% of r²SCAN+rVV10's value.", "zero_point_term_to_add_eV": {"r²SCAN+rVV10": -0.13}}, {"quantity": "adsorption energy", "definition": "The energy of the adsorbed complex less that of the reactants apart. It's negative where the gas binds, before it reacts. Only places near the reacting sites were searched.", "eV": {"r²SCAN+rVV10": -0.75, "HSE06-D3(BJ)": -0.65, "rev-vdW-DF2": -0.69, "RPBE": -0.23}, "agreement": "The slab's 3 methods with dispersion agree on the sign, and span 0.10 eV, or 13% of r²SCAN+rVV10's value. RPBE, without dispersion, has the same sign as r²SCAN+rVV10.", "zero_point_term_to_add_eV": {"r²SCAN+rVV10": 0.11}}, {"quantity": "reaction energy", "definition": "The energy of the products apart less that of the reactants apart. It's negative where the step releases energy. The surface after was relaxed from this path's end, and may not be in its lowest form.", "eV": {"r²SCAN+rVV10": -0.41, "HSE06-D3(BJ)": -0.34, "rev-vdW-DF2": -0.32, "RPBE": -0.67}, "agreement": "The slab's 3 methods with dispersion agree on the sign, and span 0.09 eV, or 22% of r²SCAN+rVV10's value. RPBE, without dispersion, has the same sign as r²SCAN+rVV10."}, {"quantity": "reaction energy to the lowest product found", "definition": "The same equation's energy, to the lowest product of a separate search over sites and conformers, which a learned potential proposed and DFT relaxed. No path to that product was calculated. This case's series take this value. Its route or site, before it relaxed: at the grafted Si, with the molecule's proton passed on by an OH bonded to one Ga and one In. In it O82 is bonded to H124, Ga84 and In63; Si105 is bonded to O66, O123, C106 and C110; O123 is bonded to H125, Si105 and Ga65; H124 is bonded to O82.", "eV": {"r²SCAN+rVV10": -0.49, "HSE06-D3(BJ)": -0.4, "rev-vdW-DF2": -0.37, "RPBE": -0.71}, "agreement": "The slab's 3 methods with dispersion agree on the sign, and span 0.12 eV, or 24% of r²SCAN+rVV10's value. RPBE, without dispersion, has the same sign as r²SCAN+rVV10."}, {"quantity": "reaction energy before anything leaves", "definition": "The energy of the path's end less that of the reactants apart.", "eV": {"r²SCAN+rVV10": 0.08, "HSE06-D3(BJ)": 0.31, "rev-vdW-DF2": 0.19, "RPBE": 0.82}, "agreement": "The slab's 3 methods with dispersion agree on the sign, and span 0.23 eV. RPBE, without dispersion, has the same sign as r²SCAN+rVV10.", "zero_point_term_to_add_eV": {"r²SCAN+rVV10": 0.16}}, {"quantity": "desorption energy of what leaves", "definition": "The energy of the products apart less that of the path's end. It includes the surface's relaxation afterwards, and no barrier to it was searched for.", "eV": {"r²SCAN+rVV10": -0.49, "HSE06-D3(BJ)": -0.64, "rev-vdW-DF2": -0.51, "RPBE": -1.49}, "agreement": "The slab's 3 methods with dispersion agree on the sign, and span 0.15 eV, or 31% of r²SCAN+rVV10's value. RPBE, without dispersion, has the same sign as r²SCAN+rVV10."}], "rate_constants": {"about": "log₁₀ of rates in s⁻¹ over one saddle at one site, by harmonic transition-state theory. Each takes its method's energies, and r²SCAN+rVV10's quantum vibrations of the atoms that the zero-point terms cover, with those under 50 cm⁻¹ raised to that. The spread is that of the methods with dispersion. It isn't the whole error, since tunnelling, other paths, anharmonic motion and the other atoms' entropy are left out. None is given where a barrier is too low for the theory, or from a molecule that the method binds by under 3kT. They haven't been checked against measurements, and aren't rates of growth or etching.", "tables": [{"of": "From the gas over saddle 2. It's for a free site and an ideal gas at 1 Torr, and holds while adsorbed molecules mostly desorb again. None is given where they would mostly fill the site.", "rates": [{"celsius": 100, "log10_per_second": {"r²SCAN+rVV10": -0.8, "HSE06-D3(BJ)": -4.1, "rev-vdW-DF2": -2.0, "RPBE": -11.2}, "spread_in_decades": 3.3}, {"celsius": 200, "log10_per_second": {"r²SCAN+rVV10": -0.4, "HSE06-D3(BJ)": -2.9, "rev-vdW-DF2": -1.3, "RPBE": -8.6}, "spread_in_decades": 2.5}, {"celsius": 300, "log10_per_second": {"r²SCAN+rVV10": -0.1, "HSE06-D3(BJ)": -2.2, "rev-vdW-DF2": -0.8, "RPBE": -6.8}, "spread_in_decades": 2.1}, {"celsius": 400, "log10_per_second": {"r²SCAN+rVV10": 0.2, "HSE06-D3(BJ)": -1.6, "rev-vdW-DF2": -0.5, "RPBE": -5.6}, "spread_in_decades": 1.8}]}, {"of": "From intermediate 1 over saddle 2. In RPBE another saddle or minimum gives a larger rise, so there the step is probably slower.", "rates": [{"celsius": 100, "log10_per_second": {"r²SCAN+rVV10": 0.1, "HSE06-D3(BJ)": -1.0, "rev-vdW-DF2": -0.2, "RPBE": null}, "spread_in_decades": 1.1}, {"celsius": 200, "log10_per_second": {"r²SCAN+rVV10": 2.7, "HSE06-D3(BJ)": 1.8, "rev-vdW-DF2": 2.4, "RPBE": null}, "spread_in_decades": 0.9}, {"celsius": 300, "log10_per_second": {"r²SCAN+rVV10": 4.3, "HSE06-D3(BJ)": 3.6, "rev-vdW-DF2": 4.1, "RPBE": null}, "spread_in_decades": 0.7}, {"celsius": 400, "log10_per_second": {"r²SCAN+rVV10": 5.5, "HSE06-D3(BJ)": 4.9, "rev-vdW-DF2": 5.3, "RPBE": null}, "spread_in_decades": 0.6}]}, {"of": "Backwards from intermediate 1 over saddle 1. The molecule can desorb instead, so this doesn't rank gases by how readily they react.", "rates": [{"celsius": 100, "log10_per_second": {"r²SCAN+rVV10": null, "HSE06-D3(BJ)": null, "rev-vdW-DF2": 12.0, "RPBE": null}}]}]}, "notes": ["HSE06-D3(BJ)'s exact exchange is on VASP's coarser grid (PRECFOCK = Fast). "], "states": {"about": "All of these are r²SCAN+rVV10's, unless a key names another method. An atom's number is its place in the cell, and a bonded neighbour is any atom within about 1.3 times the sum of the covalent radii, which at a saddle can be a mere contact. Energies count from the surface before the step, with any arriving gas far away. An imaginary wavenumber is from DFT's curvature along a direction that the optimiser's model gave, so its size is roughly a lower limit. Stiff vibrations are the harmonic ones above 1300 cm⁻¹, of the atoms around the reacting bonds alone. A slab's gap and edges are those of the whole thin slab at its k-points, surface states and underside included, so they aren't the material's own. Where a molecule has no bound empty level, its LUMO is a state of its box. The dipole is the whole cell's, and is positive where its positive end is on top. Bader's charges are from VASP's smooth valence density, in basins that critic2 found, and in tests lay up to 0.23 e from those of our DFT code (about 6% of Si's, and 10% of H's). ", "in_order": [{"state": "the surface before the step", "is": "a minimum", "lengths_Å": {"H104–N115": 1.63, "O76–H104": 1.03, "Si105–N115": 1.78}, "stiff_vibrations_per_cm": [1310, 2568], "bonded_neighbours_Å": {"O76": "H104 1.03, Ga65 1.85, In63 2.15", "H104": "O76 1.03", "Si105": "O66 1.62, N115 1.78, C106 1.85, C110 1.86", "N115": "C114 1.46, C116 1.47, Si105 1.78"}, "bader_charges_e": {"O76": -1.32, "H104": 0.64, "Si105": 2.98, "N115": -1.49}, "gap_eV": {"r²SCAN+rVV10": 1.84, "HSE06-D3(BJ)": 2.98}, "band_edges_from_the_vacuum_eV": {"r²SCAN+rVV10": {"highest_filled": -5.5, "lowest_empty": -3.66}, "HSE06-D3(BJ)": {"highest_filled": -6.32, "lowest_empty": -3.35}}, "dipole_e_Å": -0.14}, {"state": "the arriving gas", "is": "a molecule of H₂O", "lengths_Å": {"O123–H124": 0.96}, "stiff_vibrations_per_cm": [1629, 3778, 3882], "bonded_neighbours_Å": {"O123": "H124 0.96, H125 0.96", "H124": "O123 0.96"}, "bader_charges_e": {"O123": -1.25, "H124": 0.62}, "homo_lumo_gap_eV": {"r²SCAN+rVV10": 7.19, "HSE06-D3(BJ)": 7.95}}, {"state": "the adsorbed complex", "is": "a minimum off the path, the lowest that was found with the gas whole, which may lie at another site", "energy_eV": -0.75, "lengths_Å": {"O123–H124": 0.98, "O123–H96": 1.79, "H125–O74": 1.95}, "stiff_vibrations_per_cm": [1333, 1661, 2420, 3495, 3571], "bonded_neighbours_Å": {"O74": "Ga70 1.88, Zn62 1.91, In64 2.30", "H96": "O82 0.99", "O123": "H124 0.98, H125 0.98", "H124": "O123 0.98", "H125": "O123 0.98"}, "bader_charges_e": {"O74": -1.29, "H96": 0.67, "O123": -1.34, "H124": 0.66, "H125": 0.66, "sum over the atoms from the gas": -0.02}, "gap_eV": {"r²SCAN+rVV10": 1.83, "HSE06-D3(BJ)": 2.96}, "dipole_e_Å": -0.31}, {"state": "the path's start", "is": "a minimum", "energy_eV": -0.7, "lengths_Å": {"Si105–O123": 4.2, "H124–O76": 1.99, "H104–N115": 1.64, "O123–H124": 0.97, "O76–H104": 1.04, "Si105–N115": 1.79}}, {"state": "saddle 1", "is": "a saddle", "energy_eV": -0.68, "lengths_Å": {"Si105–O123": 4.2, "H124–O76": 1.93, "H104–N115": 1.41, "O123–H124": 0.98, "O76–H104": 1.14, "Si105–N115": 1.81}, "angles_deg": {"H124–O123–Si105": 65, "N115–Si105–O123": 75, "O123–H124–O76": 158, "H104–O76–H124": 97, "O76–H104–N115": 171, "Si105–N115–H104": 121}, "imaginary_wavenumber_per_cm": 291, "stiff_vibrations_per_cm": [1359, 1543, 1666, 3547, 3649], "bonded_neighbours_Å": {"O76": "H104 1.14, Ga65 1.86, In63 2.16", "H104": "O76 1.14", "Si105": "O66 1.62, N115 1.81, C110 1.85, C106 1.86", "N115": "C116 1.48, C114 1.48, Si105 1.81", "O123": "H125 0.97, H124 0.98", "H124": "O123 0.98"}, "bader_charges_e": {"O76": -1.29, "H104": 0.59, "Si105": 2.97, "N115": -1.44, "O123": -1.3, "H124": 0.65}, "gap_eV": {"r²SCAN+rVV10": 1.85, "HSE06-D3(BJ)": 2.98}, "dipole_e_Å": -0.24}, {"state": "intermediate 1", "is": "a minimum", "energy_eV": -0.85, "lengths_Å": {"Si105–O123": 4.3, "H124–O76": 1.82, "H104–N115": 1.07, "O123–H124": 0.99, "O76–H104": 1.66, "Si105–N115": 1.86}, "stiff_vibrations_per_cm": [1388, 1542, 1678, 2609, 3354, 3661], "bonded_neighbours_Å": {"O76": "Ga65 1.83, In63 2.09", "H104": "N115 1.07", "Si105": "O66 1.60, C110 1.85, C106 1.85, N115 1.86", "N115": "H104 1.07, C116 1.49, C114 1.49, Si105 1.86", "O123": "H125 0.97, H124 0.99", "H124": "O123 0.99"}, "bader_charges_e": {"O76": -1.27, "H104": 0.55, "Si105": 2.96, "N115": -1.45, "O123": -1.3, "H124": 0.66}, "gap_eV": {"r²SCAN+rVV10": 1.83, "HSE06-D3(BJ)": 2.96}, "dipole_e_Å": -0.01}, {"state": "saddle 2", "is": "a saddle", "energy_eV": 0.11, "lengths_Å": {"Si105–O123": 1.94, "H124–O76": 1.15, "H104–N115": 1.02, "O123–H124": 1.28, "O76–H104": 2.17, "Si105–N115": 1.96}, "angles_deg": {"H124–O123–Si105": 129, "N115–Si105–O123": 80, "O123–H124–O76": 167, "H104–O76–H124": 58, "O76–H104–N115": 141, "Si105–N115–H104": 108}, "imaginary_wavenumber_per_cm": 270, "stiff_vibrations_per_cm": [1316, 1320, 1455, 1619, 3387, 3716], "bonded_neighbours_Å": {"O76": "H124 1.15, Ga65 1.85, In63 2.13", "H104": "N115 1.02", "Si105": "O66 1.66, O123 1.94, C110 1.88, C106 1.92, N115 1.96", "N115": "H104 1.02, C114 1.48, C116 1.49, Si105 1.96", "O123": "H125 0.97, Si105 1.94", "H124": "O76 1.15"}, "bader_charges_e": {"O76": -1.31, "H104": 0.47, "Si105": 3.0, "N115": -1.32, "O123": -1.37, "H124": 0.65}, "gap_eV": {"r²SCAN+rVV10": 1.84, "HSE06-D3(BJ)": 2.97}, "dipole_e_Å": -0.32}, {"state": "the path's end", "is": "a minimum", "energy_eV": 0.08, "lengths_Å": {"Si105–O123": 1.85, "H124–O76": 1.03, "H104–N115": 1.02, "O123–H124": 1.54, "O76–H104": 2.4, "Si105–N115": 2.0}, "stiff_vibrations_per_cm": [1315, 1442, 2639, 3438, 3751], "bonded_neighbours_Å": {"O76": "H124 1.03, Ga65 1.86, In63 2.15", "H104": "N115 1.02", "Si105": "O66 1.67, O123 1.85, C110 1.88, C106 1.93, N115 2.00", "N115": "H104 1.02, C114 1.48, C116 1.48, Si105 2.00", "O123": "H125 0.96, Si105 1.85", "H124": "O76 1.03"}, "bader_charges_e": {"O76": -1.32, "H104": 0.47, "Si105": 3.01, "N115": -1.29, "O123": -1.42, "H124": 0.67}, "gap_eV": {"r²SCAN+rVV10": 1.79, "HSE06-D3(BJ)": 2.7}, "dipole_e_Å": -0.41}, {"state": "the surface after the step", "is": "a minimum", "lengths_Å": {"Si105–O123": 1.68, "H124–O76": 0.98, "O123–H124": 1.8}, "stiff_vibrations_per_cm": [3409, 3586], "bonded_neighbours_Å": {"O76": "H124 0.98, Ga65 1.86, In63 2.17", "Si105": "O66 1.62, O123 1.68, C110 1.85, C106 1.86", "O123": "H125 0.97, Si105 1.68", "H124": "O76 0.98"}, "bader_charges_e": {"O76": -1.32, "Si105": 3.02, "O123": -1.47, "H124": 0.68}, "gap_eV": {"r²SCAN+rVV10": 1.8, "HSE06-D3(BJ)": 2.93}, "band_edges_from_the_vacuum_eV": {"r²SCAN+rVV10": {"highest_filled": -6.0, "lowest_empty": -4.2}, "HSE06-D3(BJ)": {"highest_filled": -6.83, "lowest_empty": -3.9}}, "dipole_e_Å": -0.48}, {"state": "the leaving gas", "is": "a molecule of C₂H₇N", "lengths_Å": {"H104–N115": 1.01}, "stiff_vibrations_per_cm": [1473, 3491], "bonded_neighbours_Å": {"H104": "N115 1.01", "N115": "H104 1.01, C114 1.45, C116 1.45"}, "bader_charges_e": {"H104": 0.4, "N115": -1.14}, "homo_lumo_gap_eV": {"r²SCAN+rVV10": 5.13, "HSE06-D3(BJ)": 5.61}}]}, "structures": {"about": "Positions in Å of the reacting groups and the atoms that hold them, with the vacuum along +z. The slab is periodic in its plane, so two bonded atoms may be printed a cell apart. The minima and saddles are r²SCAN+rVV10's.", "the path's start": "In63 1.65 2.62 16.12; Ga65 4.73 3.25 14.76; O66 7.39 5.27 17.60; O76 3.74 3.26 16.35; H104 4.05 4.06 16.94; Si105 6.13 5.46 18.60; C106 6.24 7.10 19.47; C110 6.04 4.04 19.79; C114 3.48 5.98 18.34; N115 4.64 5.44 17.60; C116 4.83 6.22 16.37; H117 2.57 5.85 17.75; H118 3.60 7.05 18.56; H119 3.35 5.44 19.28; H120 5.05 7.27 16.59; H121 3.91 6.20 15.78; H122 5.63 5.80 15.76; O123 5.69 1.43 17.47; H124 4.88 1.95 17.33; H125 6.26 1.73 16.73", "saddle 1": "In63 1.74 2.63 16.12; Ga65 4.72 3.25 14.76; O66 7.38 5.28 17.61; O76 3.77 3.30 16.37; H104 4.14 4.20 16.97; Si105 6.09 5.43 18.58; C106 6.13 7.06 19.47; C110 5.97 3.98 19.72; C114 3.44 5.96 18.24; N115 4.62 5.41 17.52; C116 4.85 6.22 16.31; H117 2.55 5.83 17.63; H118 3.57 7.02 18.46; H119 3.29 5.41 19.17; H120 5.09 7.26 16.57; H121 3.94 6.23 15.70; H122 5.66 5.80 15.71; O123 5.63 1.41 17.44; H124 4.85 1.97 17.26; H125 6.24 1.66 16.72", "saddle 2": "In63 1.71 2.61 16.14; Ga65 4.71 3.23 14.75; O66 7.43 5.14 17.58; O76 3.74 3.21 16.33; H104 3.87 4.90 17.69; Si105 6.14 5.23 18.62; C106 6.49 7.02 19.23; C110 6.08 4.37 20.28; C114 3.55 6.69 18.60; N115 4.41 5.75 17.85; C116 4.69 6.28 16.49; H117 2.58 6.77 18.10; H118 4.02 7.66 18.64; H119 3.40 6.31 19.61; H120 5.14 7.27 16.60; H121 3.76 6.36 15.92; H122 5.38 5.62 15.96; O123 5.59 3.55 17.84; H124 4.56 3.29 17.13; H125 6.31 3.26 17.25", "the path's end": "In63 1.61 2.60 16.14; Ga65 4.72 3.22 14.75; O66 7.48 5.13 17.60; O76 3.68 3.18 16.29; H104 3.84 4.97 17.88; Si105 6.18 5.25 18.65; C106 6.55 7.06 19.20; C110 6.15 4.45 20.35; C114 3.59 6.83 18.68; N115 4.39 5.82 17.95; C116 4.64 6.27 16.55; H117 2.60 6.92 18.20; H118 4.10 7.79 18.65; H119 3.47 6.51 19.71; H120 5.10 7.25 16.59; H121 3.70 6.33 16.00; H122 5.31 5.57 16.05; O123 5.57 3.67 17.91; H124 4.33 3.28 17.08; H125 6.28 3.31 17.36"}, "notes_on_the_results": {"doubts": ["The products apart lie below the path's end, so the surface or the molecule has rearranged, and the desorption energy is no plain binding energy.", "At the path's end what is to leave is still bonded to an overfull atom (Si105–N115). No sound way on from there was found, so a higher saddle may follow."]}, "run_times": ["search for the lowest product with the learned potential PET-MAD and D3(BJ), 2 runs (125 to 132 atoms): 555 to 876 s each on 16 vCPUs (AMD EPYC, Intel Xeon).", "first guesses at the step's saddles with the learned potential PET-MAD and D3(BJ), 2 runs (125 to 132 atoms): 558 to 618 s each on 16 vCPUs (AMD EPYC, Intel Xeon).", "relaxations with a learned potential, and not DFT, 3 runs (115 to 125 atoms): 35 to 46 s each on one shared H100.", "checks of the proposed structures with the learned potential PET-MAD and D3(BJ), 3 runs (125 to 132 atoms): 81 to 329 s each on 8 vCPUs (AMD EPYC, Intel Xeon).", "r²SCAN+rVV10 relaxation in VASP, with the learned potential PET-MAD choosing the steps, 16 runs (105 to 125 atoms): 822 to 3,032 s each on 32 vCPUs (AMD EPYC, Intel Xeon).", "r²SCAN+rVV10 single point in VASP, after a rough start in RPBE, 21 runs (105 to 125 atoms): 499 to 3,369 s each on 32 vCPUs (AMD EPYC, Intel Xeon).", "r²SCAN+rVV10 relaxation of a molecule in VASP, with the learned potential PET-MAD choosing the steps, 4 runs (3 to 27 atoms): 92 to 2,303 s each on 8 vCPUs (AMD EPYC, Intel Xeon).", "r²SCAN+rVV10 single point of a molecule in VASP, after a rough start in RPBE, 4 runs (3 to 27 atoms): 86 to 254 s each on 8 vCPUs (AMD EPYC, Intel Xeon).", "relaxations with the learned potential PET-MAD and D3(BJ), 2 runs (115 to 122 atoms): 72 to 240 s each on 16 vCPUs (AMD EPYC, Intel Xeon).", "search for the step's paths with the learned potential PET-MAD and D3(BJ) (125 atoms): 6,357 s on 16 vCPUs (AMD EPYC).", "searches for saddles and their ends with a learned potential, and not DFT, 3 runs (125 atoms): 19 to 290 s each on one shared H100.", "turning groups about their bonds, with no energies: 4 s on 4 vCPUs (AMD EPYC).", "r²SCAN+rVV10 search for saddles and their ends in VASP, with the learned potential PET-MAD choosing the steps, 2 runs (125 atoms): 16,155 to 35,665 s each on 32 vCPUs (AMD EPYC).", "rev-vdW-DF2 single point in VASP, after a rough start in RPBE, 8 runs (115 to 125 atoms): 649 to 910 s each on 16 vCPUs (AMD EPYC, Intel Xeon).", "RPBE single point in VASP, after a rough start in RPBE, 8 runs (115 to 125 atoms): 379 to 579 s each on 16 vCPUs (AMD EPYC, Intel Xeon).", "HSE06-D3(BJ) single point in VASP, after a rough start in RPBE, 8 runs (115 to 125 atoms): 917 to 2,187 s each on 32 vCPUs (AMD EPYC, Intel Xeon).", "rev-vdW-DF2 single point of a molecule in VASP, after a rough start in RPBE, 2 runs (3 to 10 atoms): 31 to 47 s each on 8 vCPUs (AMD EPYC).", "RPBE single point of a molecule in VASP, after a rough start in RPBE, 2 runs (3 to 10 atoms): 17 to 26 s each on 8 vCPUs (AMD EPYC).", "HSE06-D3(BJ) single point of a molecule in VASP, after a rough start in RPBE, 2 runs (3 to 10 atoms): 25 to 59 s each on 8 vCPUs (AMD EPYC).", "r²SCAN+rVV10 force constants by finite differences in VASP, 7 runs (115 to 125 atoms): 9,024 to 25,928 s each on 32 vCPUs (AMD EPYC, Intel Xeon).", "r²SCAN+rVV10 force constants by finite differences in VASP, 2 runs (3 to 10 atoms): 363 to 665 s each on 8 vCPUs (AMD EPYC, Intel Xeon)."]}